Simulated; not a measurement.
{"formula": "Zn4BeS5", "space_group": "I-4m2", "property": "band gap", "method": {"name": "HSE06, without phonons or spin–orbit coupling, but for the values that name the coupling", "program": "dft", "known_error": "In our tests on 150 semiconductors to which it gave 1 to 4 eV, HSE06 missed the measured gap by 0.3 eV on average, and was up to about 1 eV too narrow in ionic ones."}, "structure": {"cell": {"a": 3.726, "c": 26.626}, "sites": [["Zn", "4e", 0, 0, 0.1981], ["Zn", "4e", 0, 0, 0.4057], ["Be", "2a", 0, 0, 0], ["S", "2c", 0, 0.5, 0.25], ["S", "4f", 0, 0.5, 0.042], ["S", "4f", 0, 0.5, 0.6462]], "relaxed_in": "r²SCAN", "starting_structure": "a calculated one, made by putting other elements into a structure from the Materials Project or the Crystallography Open Database and relaxing it with the learned potential PET-OMat"}, "values": {"band_gap_eV": 3.76, "gap_type": "direct", "valence_top_at": "Γ", "conduction_bottom_at": "Γ", "least_direct_gap_eV": 3.76, "band_gap_with_spin_orbit_eV": 3.74}, "ground_state": {"method": "r²SCAN", "program": "dft", "energy_above_hull_meV_per_atom": 22, "band_gap_eV": 3.1, "magnetic_order": "none"}, "notes_on_the_results": {"notes": ["The gap with spin–orbit coupling is HSE06's, less the 0.02 eV that the coupling takes from the gap in r²SCAN on this structure."]}, "run_times": {"this_property": ["HSE06 single point with band energies (10 atoms, 25 k-points, bands at 3 k-points): 22 s on 16 vCPUs (AMD EPYC).", "r²SCAN+SOC single point with band energies (10 atoms, 49 k-points, with a search for the band edges): 75 s on 16 vCPUs (AMD EPYC).", "Together these used 26 vCPU-minutes.", "Of these, the runs added for a study of the band edges with spin–orbit coupling used 20 vCPU-minutes."]}}